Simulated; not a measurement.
{"material": "amorphous Mg₀.₆Al₀.₄O₀.₇₃N₀.₃₁ on GaN", "family": "amorphous insulators on GaN and silicon carbide", "design": {"channel": "GaN", "host": "Mg", "guest": "Al", "share": 0.4, "nitrogen": 0.3}, "what": "one cell of amorphous Mg₀.₆Al₀.₄O₀.₇₃N₀.₃₁", "formula": "Al26Mg39N20O48", "method": "Quenched from the melt with the learned potential PET-MAD, which also gave the vibrations, and relaxed with its cell in r²SCAN (our DFT code). The gap with vibrations is from one snapshot, so its difference from the gap at rest is noisy. A gap is at Γ. It passes over one filled level for every 20 anions, and up to as many empty ones that are spread over fewer than ten atoms. The optical permittivity is from r²SCAN in VASP.", "check_against_measurements": {"summary": "Barriers for holes were compared with 18 photoemission values from three groups, mostly of simple oxides on GaN. A change of insulator within one group's values was 0.63 eV off, against 1.03 eV for predicting no change, but among the metal oxides alone it was hardly better than predicting no change. Barriers for electrons failed the same check (1.6 eV off, no better than no change), and oxynitrides, the interface's own dipole and the other properties are unchecked.", "properties": {"barrier for holes": {"bar": "missed, with an error in a change of 0.63 eV, where 0.5 was allowed and predicting no change gives 1.03", "least_change_taken_as_resolved": "0.65 eV"}}, "failed": {"barrier for electrons": "an error in a change of 1.63 eV, against a bar of 0.50 and 1.60 for predicting no change"}}, "known_limit": "Against 12 measured cases on GaN and SiC, ten of this method's conduction edges were within about 0.8 eV, as often high as low. MgO's was about 3 eV too low, and that of an oxide of Al and Ti 1.5 eV too high. So a change in the barrier for electrons between insulators was no better than predicting none.", "caveats": ["By our own rule, a cell is partly crystallised if its cations' strongest Bragg peak is over half a perfect crystal's. Glassy ones have 0.15 to 0.4 of it, and some lie between.", "The hybrid's gaps of these glasses can miss those of real films by about 2 eV either way. Silica's is 9.9 eV against a measured 8.9 (Afanas'ev and Stesmans, 2000), and MgO's barriers on GaN are 2.3 eV for holes and 0.1 for electrons, against a measured 1.2 and 2.8 (Supardan and colleagues, 2019)."], "quench_ps": 14.1, "partly_crystallised": false, "density_g_cm3": 2.854, "optical_permittivity_zz": 3.248, "gap_ev": {"r2scan": 2.595, "hse06": 3.377, "dielectric_dependent_pbe0": 4.571, "dielectric_dependent_pbe0_with_vibrations": 4.412}, "cations": {"Al": {"anions_around": 4.154, "median_bond_angstrom": 1.83}, "Mg": {"anions_around": 4.513, "median_bond_angstrom": 2.061}}, "largest_force_left_ev_angstrom": 0.065, "structure_from_learned_potential": {"lattice_angstrom": [[11.638, 0.0, 0.0], [0.0, 11.638, 0.0], [0.0, 0.0, 11.638]], "sites_fractional": [["Mg", 0.2315, 0.5081, 0.8312], ["N", 0.0395, 0.9541, 0.3871], ["O", 0.5015, 0.0622, 0.8811], ["Al", 0.5957, 0.2407, 0.3661], ["Al", 0.431, 0.5733, 0.5418], ["Mg", 0.2844, 0.1079, 0.0967], ["O", 0.259, 0.6971, 0.8378], ["N", 0.9045, 0.8979, 0.6344], ["Al", 0.5672, 0.0553, 0.0268], ["N", 0.5397, 0.3777, 0.3248], ["Al", 0.7305, 0.5877, 0.9193], ["Mg", 0.346, 0.2044, 0.481], ["O", 0.1211, 0.0652, 0.0282], ["Al", 0.0347, 0.9412, 0.9969], ["Mg", 0.0444, 0.8282, 0.5362], ["O", 0.7394, 0.2154, 0.322], ["Mg", 0.2684, 0.7362, 0.4802], ["Mg", 0.0046, 0.2955, 0.3986], ["O", 0.6669, 0.7951, 0.6138], ["Al", 0.5724, 0.4034, 0.5043], ["Mg", 0.7253, 0.2959, 0.6895], ["Al", 0.6244, 0.5213, 0.2969], ["O", 0.8145, 0.602, 0.5572], ["Mg", 0.3791, 0.4487, 0.3596], ["O", 0.6406, 0.3137, 0.1125], ["O", 0.4346, 0.753, 0.5229], ["Al", 0.7468, 0.9315, 0.6156], ["O", 0.2377, 0.3324, 0.3876], ["O", 0.6665, 0.4581, 0.6452], ["O", 0.2761, 0.8504, 0.3629], ["O", 0.4963, 0.5923, 0.6793], ["O", 0.7011, 0.9833, 0.7504], ["O", 0.0545, 0.8812, 0.1471], ["O", 0.3263, 0.2112, 0.6647], ["N", 0.7795, 0.5361, 0.2477], ["Mg", 0.6086, 0.3718, 0.959], ["O", 0.9535, 0.6728, 0.1682], ["Mg", 0.0685, 0.0483, 0.2106], ["Mg", 0.5853, 0.9107, 0.8423], ["Mg", 0.484, 0.2925, 0.1655], ["Mg", 0.2386, 0.8554, 0.1873], ["O", 0.6964, 0.1249, 0.9919], ["Al", 0.4393, 0.5479, 0.1156], ["Mg", 0.7537, 0.9265, 0.0836], ["N", 0.5446, 0.6252, 0.2026], ["O", 0.5929, 0.5349, 0.8738], ["O", 0.2536, 0.9595, 0.7773], ["N", 0.5662, 0.5667, 0.4454], ["O", 0.5903, 0.9023, 0.0127], ["Al", 0.7809, 0.1828, 0.4637], ["O", 0.8689, 0.2596, 0.1159], ["Mg", 0.8629, 0.8009, 0.9195], ["Mg", 0.9097, 0.0199, 0.7759], ["N", 0.0832, 0.4303, 0.1821], ["Al", 0.2891, 0.7338, 0.9905], ["Mg", 0.4288, 0.2078, 0.81], ["O", 0.1941, 0.7898, 0.6205], ["O", 0.7939, 0.4582, 0.9679], ["Mg", 0.963, 0.5339, 0.2675], ["O", 0.7983, 0.6321, 0.7854], ["O", 0.381, 0.4236, 0.797], ["Al", 0.9551, 0.5951, 0.4994], ["O", 0.4536, 0.4092, 0.0408], ["N", 0.8867, 0.9806, 0.9593], ["Al", 0.3193, 0.3436, 0.0053], ["N", 0.1803, 0.4335, 0.66], ["O", 0.0205, 0.2838, 0.9612], ["O", 0.263, 0.0504, 0.4965], ["Mg", 0.696, 0.928, 0.3292], ["Al", 0.195, 0.5287, 0.1234], ["O", 0.2346, 0.0275, 0.2406], ["N", 0.7433, 0.711, 0.0181], ["Al", 0.2905, 0.8197, 0.7355], ["Mg", 0.935, 0.0278, 0.5002], ["N", 0.9082, 0.4041, 0.714], ["Mg", 0.8523, 0.7351, 0.6611], ["N", 0.7333, 0.0233, 0.4852], ["Mg", 0.3686, 0.9592, 0.8932], ["O", 0.4578, 0.1133, 0.1142], ["Mg", 0.2142, 0.0779, 0.6654], ["Mg", 0.1319, 0.173, 0.8942], ["Al", 0.8058, 0.5123, 0.6843], ["Al", 0.1896, 0.3215, 0.2443], ["Al", 0.5354, 0.4442, 0.7505], ["N", 0.4878, 0.1258, 0.3937], ["O", 0.8276, 0.1797, 0.7816], ["O", 0.7934, 0.8219, 0.2361], ["N", 0.0351, 0.7925, 0.9314], ["Mg", 0.9602, 0.2381, 0.6794], ["O", 0.0615, 0.5382, 0.8442], ["O", 0.5295, 0.8824, 0.3316], ["O", 0.6647, 0.0265, 0.1907], ["N", 0.9254, 0.2007, 0.5121], ["Al", 0.7961, 0.6771, 0.1687], ["Mg", 0.8627, 0.1656, 0.9592], ["O", 0.0688, 0.219, 0.2411], ["Al", 0.5146, 0.831, 0.6295], ["Mg", 0.5044, 0.0283, 0.2504], ["Mg", 0.0863, 0.7003, 0.7977], ["N", 0.4511, 0.8212, 0.774], ["Mg", 0.5697, 0.7431, 0.0724], ["Mg", 0.6646, 0.1346, 0.8272], ["O", 0.294, 0.2751, 0.1459], ["Mg", 0.9433, 0.4229, 0.895], ["N", 0.6458, 0.2484, 0.5286], ["O", 0.4246, 0.6594, 0.0023], ["N", 0.4235, 0.406, 0.5547], ["O", 0.0127, 0.4707, 0.4327], ["O", 0.3127, 0.8797, 0.0293], ["O", 0.9966, 0.71, 0.4171], ["O", 0.2327, 0.4632, 0.9906], ["N", 0.1968, 0.6845, 0.1072], ["O", 0.0652, 0.1221, 0.7456], ["Al", 0.0544, 0.7362, 0.0766], ["Al", 0.5848, 0.0878, 0.5173], ["Al", 0.0427, 0.4875, 0.7015], ["O", 0.5071, 0.9755, 0.5829], ["Mg", 0.6474, 0.6304, 0.5774], ["Mg", 0.4654, 0.653, 0.8334], ["O", 0.3221, 0.5021, 0.2066], ["Mg", 0.7758, 0.4055, 0.1306], ["Mg", 0.5097, 0.718, 0.3526], ["Mg", 0.4105, 0.9442, 0.4439], ["N", 0.5846, 0.2951, 0.8001], ["O", 0.2981, 0.2152, 0.9263], ["O", 0.3011, 0.5778, 0.4544], ["Al", 0.0119, 0.3005, 0.1145], ["Al", 0.1929, 0.98, 0.3829], ["O", 0.0121, 0.6315, 0.6405], ["Al", 0.32, 0.3646, 0.6659], ["Mg", 0.7291, 0.1793, 0.1591], ["Mg", 0.1806, 0.4634, 0.4889], ["Mg", 0.9627, 0.82, 0.2915]]}, "structure_after_r2scan": {"lattice_angstrom": [[11.702, -0.254, -0.009], [-0.254, 11.574, -0.017], [-0.009, -0.017, 11.593]], "sites_fractional": [["Mg", 0.2279, 0.505, 0.8333], ["N", 0.0425, 0.9594, 0.3856], ["O", 0.5051, 0.0613, 0.8808], ["Al", 0.5964, 0.2402, 0.3655], ["Al", 0.4308, 0.5731, 0.5408], ["Mg", 0.2868, 0.1068, 0.0931], ["O", 0.2556, 0.696, 0.8389], ["N", 0.9046, 0.9037, 0.6296], ["Al", 0.5701, 0.0518, 0.0289], ["N", 0.5365, 0.3743, 0.3259], ["Al", 0.7309, 0.5913, 0.921], ["Mg", 0.3542, 0.203, 0.4908], ["O", 0.1257, 0.0644, 0.0259], ["Al", 0.0348, 0.941, 0.9956], ["Mg", 0.0493, 0.8385, 0.5346], ["O", 0.7383, 0.2182, 0.3203], ["Mg", 0.2652, 0.7317, 0.4772], ["Mg", 0.0143, 0.2961, 0.3933], ["O", 0.665, 0.7954, 0.6125], ["Al", 0.5685, 0.4028, 0.503], ["Mg", 0.728, 0.3012, 0.6893], ["Al", 0.6223, 0.5212, 0.2967], ["O", 0.8169, 0.6068, 0.5568], ["Mg", 0.3763, 0.4439, 0.3611], ["O", 0.6384, 0.3126, 0.1124], ["O", 0.4324, 0.7495, 0.5212], ["Al", 0.7473, 0.9331, 0.6132], ["O", 0.2254, 0.3315, 0.3872], ["O", 0.6663, 0.4627, 0.6465], ["O", 0.2736, 0.8515, 0.3636], ["O", 0.4985, 0.5923, 0.6775], ["O", 0.7048, 0.9845, 0.7494], ["O", 0.0573, 0.881, 0.1462], ["O", 0.3248, 0.2106, 0.6707], ["N", 0.7774, 0.5373, 0.251], ["Mg", 0.6099, 0.3733, 0.9596], ["O", 0.9524, 0.6742, 0.1712], ["Mg", 0.0741, 0.0465, 0.2098], ["Mg", 0.5854, 0.9106, 0.8399], ["Mg", 0.4829, 0.2905, 0.1654], ["Mg", 0.2396, 0.856, 0.1876], ["O", 0.6994, 0.1246, 0.9908], ["Al", 0.4373, 0.5469, 0.1154], ["Mg", 0.7546, 0.9238, 0.0809], ["N", 0.5452, 0.6239, 0.2022], ["O", 0.5929, 0.5395, 0.875], ["O", 0.2547, 0.9573, 0.778], ["N", 0.5639, 0.5665, 0.4443], ["O", 0.5908, 0.8988, 0.0089], ["Al", 0.783, 0.1874, 0.4618], ["O", 0.8663, 0.2666, 0.1144], ["Mg", 0.8627, 0.8006, 0.9184], ["Mg", 0.9053, 0.0227, 0.7754], ["N", 0.0811, 0.4303, 0.1845], ["Al", 0.2909, 0.7331, 0.992], ["Mg", 0.4304, 0.2047, 0.8107], ["O", 0.1955, 0.7902, 0.6169], ["O", 0.7904, 0.461, 0.9667], ["Mg", 0.9621, 0.5346, 0.2696], ["O", 0.8017, 0.6388, 0.7876], ["O", 0.3808, 0.4304, 0.7969], ["Al", 0.9582, 0.5972, 0.5019], ["O", 0.4553, 0.41, 0.0418], ["N", 0.8884, 0.9803, 0.96], ["Al", 0.3207, 0.3441, 0.0054], ["N", 0.1755, 0.4272, 0.6637], ["O", 0.0194, 0.281, 0.9602], ["O", 0.2653, 0.0491, 0.5009], ["Mg", 0.6943, 0.9295, 0.3273], ["Al", 0.194, 0.5289, 0.124], ["O", 0.2393, 0.029, 0.2401], ["N", 0.7446, 0.7138, 0.0216], ["Al", 0.2899, 0.8181, 0.7344], ["Mg", 0.9339, 0.0309, 0.4945], ["N", 0.901, 0.4049, 0.7119], ["Mg", 0.8562, 0.7407, 0.6601], ["N", 0.7332, 0.0257, 0.4832], ["Mg", 0.3706, 0.9577, 0.8925], ["O", 0.4596, 0.1112, 0.1126], ["Mg", 0.2114, 0.075, 0.6683], ["Mg", 0.132, 0.174, 0.8943], ["Al", 0.8075, 0.5184, 0.685], ["Al", 0.1899, 0.3226, 0.2403], ["Al", 0.5372, 0.4465, 0.7522], ["N", 0.4885, 0.1213, 0.3957], ["O", 0.829, 0.1834, 0.7834], ["O", 0.7949, 0.8244, 0.2393], ["N", 0.0321, 0.7915, 0.9319], ["Mg", 0.962, 0.2398, 0.6775], ["O", 0.0599, 0.5315, 0.8478], ["O", 0.5277, 0.8801, 0.3321], ["O", 0.661, 0.0241, 0.1863], ["N", 0.9285, 0.2042, 0.5082], ["Al", 0.7962, 0.6787, 0.1718], ["Mg", 0.8639, 0.1631, 0.9595], ["O", 0.068, 0.2158, 0.2334], ["Al", 0.5141, 0.8274, 0.6287], ["Mg", 0.5009, 0.0244, 0.2498], ["Mg", 0.0837, 0.6952, 0.804], ["N", 0.4486, 0.8192, 0.7727], ["Mg", 0.572, 0.7402, 0.0703], ["Mg", 0.6647, 0.1374, 0.827], ["O", 0.2946, 0.2738, 0.1459], ["Mg", 0.936, 0.4163, 0.8942], ["N", 0.6476, 0.2502, 0.5275], ["O", 0.4218, 0.658, 0.0026], ["N", 0.419, 0.401, 0.5522], ["O", 0.0127, 0.474, 0.4341], ["O", 0.3173, 0.88, 0.031], ["O", 0.0019, 0.7136, 0.4198], ["O", 0.2346, 0.4609, 0.9929], ["N", 0.1946, 0.6849, 0.1077], ["O", 0.064, 0.1224, 0.7451], ["Al", 0.0542, 0.7361, 0.0769], ["Al", 0.5876, 0.0864, 0.5168], ["Al", 0.0405, 0.4846, 0.7031], ["O", 0.5088, 0.9736, 0.585], ["Mg", 0.6495, 0.6299, 0.5767], ["Mg", 0.4606, 0.6489, 0.832], ["O", 0.3195, 0.5002, 0.2076], ["Mg", 0.7747, 0.4082, 0.1314], ["Mg", 0.5083, 0.7151, 0.3514], ["Mg", 0.4105, 0.9424, 0.4464], ["N", 0.5848, 0.2975, 0.8], ["O", 0.3003, 0.215, 0.9261], ["O", 0.3004, 0.5733, 0.4552], ["Al", 0.0104, 0.3006, 0.1134], ["Al", 0.1965, 0.9827, 0.3823], ["O", 0.0131, 0.6288, 0.6453], ["Al", 0.3166, 0.3641, 0.669], ["Mg", 0.7274, 0.1813, 0.1572], ["Mg", 0.178, 0.4599, 0.4919], ["Mg", 0.9647, 0.8208, 0.2922]]}, "run_times": ["r²SCAN and HSE06 on the channel's crystal in our DFT code (4 atoms): 11 s on 16 vCPUs (Intel Xeon).", "melt, quench and vibrations of the glass with PET-MAD, 6 runs (133 atoms): 1,603 to 4,838 s each on 4 vCPUs (AMD EPYC, Intel Xeon).", "r²SCAN relaxation of the glass in our DFT code, 6 runs (133 atoms): 153 to 515 s each on 16 vCPUs (Intel Xeon).", "levels of the glass in our DFT code, once with HSE06 and twice with dielectric-dependent PBE0, 6 runs (133 atoms): 308 to 2,222 s each on 16 vCPUs (Intel Xeon).", "melt and quench of the insulator on the channel with PET-MAD, 10 runs (319 atoms): 1,259 to 1,819 s each on 16 vCPUs (AMD EPYC, Intel Xeon).", "r²SCAN relaxation of the stack in our DFT code, 10 runs (409 atoms): 436 to 784 s each on 16 vCPUs (Intel Xeon)."]}